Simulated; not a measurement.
{"formula": "ZrZn2In", "space_group": "P4/mmm", "property": "optical response and colour of a metal", "method": {"name": "r²SCAN", "program": "dft", "known_error": "In our tests on 21 metals, its reflectance near 633 nm missed the measured one by 4 percentage points in the median, but by 19 to 28 in copper, TiN and AuAl₂, and in an earlier test by 38 in VN."}, "notes": ["The spectrum is that of independent particles, without local fields or spin–orbit coupling. The free electrons' damping isn't calculated, but taken as 0.1 eV. The transitions between bands are smeared by 0.1 eV, and their lifetimes, which would smooth peaks and dips, are left out.", "A reflectance is a flat surface's at normal incidence, and the colour is that of its mirror reflection in daylight. They and ε are means over polarisations. The film is free-standing and has that mean ε, and the sunlight is AM1.5G. The sphere is far smaller than the wavelength, and a value for a range is a mean over photon energy. The dip is the lowest clear local minimum from 390 to 750 nm, and its place is only rough.", "The lowest plasmon is taken as the first energy at which ε₁ rises through zero with an ε₂ under 2, or under 5 if that zero is sharp. The strongest peak of energy loss can lie far higher. Over 8 eV ε₁ often grazes zero, so the plasmon can be many eV wide, and another zero could have counted. Its energy hasn't been tested against measurement."], "structure": {"cell": {"a": 4.2, "c": 4.106}, "sites": [["Zr", "1a", 0, 0, 0], ["Zn", "2e", 0, 0.5, 0.5], ["In", "1c", 0.5, 0.5, 0]], "relaxed_in": "r²SCAN", "starting_structure": "a calculated one, made by putting other elements into a structure from the Materials Project or the Crystallography Open Database and relaxing it with the learned potential PET-OMat"}, "values": {"unscreened_plasma_energy_of_free_electrons_eV": 4.76, "least_unscreened_plasma_energy_over_polarisations_eV": 4.63, "polarisation_of_plasmon_and_onset": "none, as they are those of the mean ε", "lowest_plasmon_eV": 13.77, "interband_onset_eV": null, "reflectance_percent": {"450 nm": 50, "550 nm": 50, "633 nm": 42, "650 nm": 41}, "permittivity_at_633_nm": {"ε1": 10, "ε2": 14}, "dip_in_reflectance": {"wavelength_nm": 680, "reflectance_percent": 41}, "interband_ε2": {"0.5 eV": 19, "0.75 eV": 20, "1 eV": 20, "1.25 eV": 19, "1.5 eV": 15, "2 eV": 14, "3 eV": 16, "5 eV": 13}, "colour_CIELAB": {"L*": 75, "a*": -5, "b*": -1, "C*": 5}, "sunlight_absorbed_by_an_opaque_piece_percent": 48, "daylight_through_a_10_nm_film_percent": 23, "width_of_hyperbolic_range_eV": 0.0, "absorption_of_a_small_sphere_in_water_um2_per_um3": {"400 to 700 nm": 12, "700 to 1350 nm": 7.5}, "mean_interband_ε2_from_800_to_2500_nm": 19}, "ground_state": {"method": "r²SCAN", "program": "dft", "energy_above_hull_meV_per_atom": 0, "magnetic_order": "none"}, "notes_on_the_results": {"notes": ["The free electrons' plasma energy is 4.76 eV (4.6 across c and 5.0 along c). The mean ε₁ first rises through zero at 1.34 eV, but with an ε₂ of 18 that is too damped to count as a plasmon. The lowest zero that is sharp, or has little loss, is the plasmon at 13.77 eV.", "Up to 8 eV, the mean ε₂ of the transitions between bands has local peaks of 20 at 0.8 eV, 21 at 2.3 eV and 15 at 4.6 eV. It is already over 1 at 0.3 eV, the lowest energy that is looked at, so no onset is given. A clear window, in which it stays under 1 just above the plasmon, is looked for only where the plasmon lies under 5 eV.", "At 633 nm, depending on the polarisation, it reflects 44% across c and 38% along c, a contrast of 6 points.", "Between 0.5 and 5 eV, a small sphere of it in water absorbs with its most prominent peak at 1.64 eV, where its cross-section for each volume is 9.8 μm² per μm³ and ε is 3.2 + 12i for the polarisation that absorbs most. By 5 eV that cross-section has risen further, to 42. The sphere's plasmon needs ε₁ near −3.5 and a small ε₂.", "From 1.07 eV to 1.41 eV, ε₁ is negative for one polarisation and positive for another, and that is the widest of several such stretches. But to count as hyperbolic it has to be larger in size than ε₂ in both, and no such range is 0.05 eV wide. Within that stretch it comes nearest at 1.37 eV, where ε is 0.76 + 19i across c and −0.53 + 15i along c."]}, "run_times": {"this_property": ["r²SCAN single point with independent-particle optics (4 atoms, 864 k-points, 27 empty bands): 2.3 min on 4 vCPUs (AMD EPYC)."]}}